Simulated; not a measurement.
{"material": "Au5Sn", "space_group": "R32 (155)", "method": "Plane-wave PAW DFT in our DFT code, on a perfect, fully ordered crystal, which may really be disordered, or stable only at another pressure or temperature. The main method, r²SCAN, relaxed it at 0 K within its space group, and searched its primitive cell for a lower electronic or magnetic state. Its Fermi surface is in r²SCAN, PBEsol, LAK (the meta-GGA of Lebeda, Aschebrock and Kümmel), HSE06 and r²SCAN with spin–orbit coupling, all from that structure and any moments, with no further search. Spin–orbit coupling is left out unless it's named. The interpolated bands were cut into sheets at a row of energies, for a thermal mean at 295 K, and Chambers's formula was summed over the electrons' semiclassical orbits on them, without magnetic breakdown. Except in any section on phonons, the scattering isn't calculated. Every state is assumed to have either the same mean free path λ or the same relaxation time, whose size then cancels from the weak-field Hall coefficient. In r²SCAN with spin–orbit coupling the sheets are the program's coarser ones, since the run with the usual ones failed. The Hall tensors for assumed scattering in r²SCAN with spin–orbit coupling, at 295 K, and any bands' parts of them, come instead from further runs, in which our own code summed the weak-field limit of Chambers's formula over the sheets' triangles, with no orbits. Those sheets were cut at the usual accuracy, though in r²SCAN with spin–orbit coupling without the program's optional refinement.", "definitions": "The Hall tensor R is that of E = (R B) × J, and is negative for electrons. Its mean is a third of its trace. The Hall density is 1/|eR|, from that mean, and counts the carriers only for a single round pocket. ρλ is the resistivity times an equal path, and its mean is that of the mean conductivity. The Hall mobility is the size of the mean R over the mean resistivity, so in an anisotropic metal it mixes directions. It's left out where the anisotropy is extreme, or puts it above the mobility for every choice of axes. The ballistic conductance is per area of the named plane. x lies along a, y in the plane of a and b, and z at right angles to both.", "tests": "Our tests, as shares of a Hall tensor's largest component (or of 0.5e-10 m³/C, if that is more), for assumed scattering: in the main method, finer meshes and sheets moved about 4,000 metals' tensors at 0 K by a median 0.3%, about one in 100 by over 10%, and the worst by 56%. Our own sum over the triangles stands in for the orbits where the usual sheets failed, where ρλ differs over tenfold between directions, or where the tensors at 0 and 295 K lie very far apart. In PBEsol, VASP with BoltzTraP2 repeated 131 cells of up to 8 atoms within a median 2.5% for equal paths and 5% for equal times, though a tenth were over about 20% off, and the worst 73%. The finer settings moved the mean transverse magnetoresistance at 100 T nm by a median 0.3% of itself and up to 20%, where it's over 0.001%. HSE06's k-mesh is twice as coarse as the others', and neither it nor the phonons' meshes were tested.", "lab_check": "Our Hall coefficients missed their lab check, which was fixed beforehand for equal paths. In 15 nonmagnetic compounds at room temperature, two of them silicides and none an aluminide, the main method's differed from the measured ones by a median 59%, with one sign wrong, and 5 of 14 elements' signs were wrong too. For equal times the compounds' differed by 57%, with no sign wrong. With the phonons' own scattering they differed by 39%, with no sign wrong, in the 14 that gave a value. Most of the measurements are of films or were read off figures, and three doubtful ones were left out. Other studies of three of our worst misses, which we looked for only afterwards, differ from those used by up to tenfold and lie nearer to ours, so these figures may overstate our errors up to twofold.", "series": ["The Au–Sn system: Hall coefficients"], "doubts": ["Some of these results are doubtful; see the notes after them."], "with_the_phonons'_scattering": {"method": "The linearised Boltzmann equation was solved at 295 K, at each functional's own 0 K lattice and without spin–orbit coupling, with harmonic phonons and their couplings from density-functional perturbation theory. It leaves out thermal expansion, anharmonicity, defects and all other scattering. The mean free path is ρλ over the resistivity, averaged over three axes.", "by_method": {"r²SCAN": {"Hall_coefficient_1e-10_m3_C": {"field along a": -1.13, "field along c": 0.043, "mean": -0.736}, "resistivity_uohm_cm": {"along a": 15.1, "along c": 18.9, "mean": 16.2}, "mean_free_path_nm": 7.55, "Hall_mobility_cm2_V_s": 4.5, "cell_lengths_A": [5.135, 5.135, 14.495]}}, "the_resistivity's_lab_check": "This method missed its lab check. At room temperature the main method differed from the measured phonon-limited resistivities of 10 compounds by a factor of 1.6 on average (7 too low). Studies of one compound can differ by 70%. It differed from 16 less certain values, most of which include defects' resistance, by a factor of 1.9 on average (15 too low)."}, "Hall_coefficient_at_295_K_for_assumed_scattering_1e-10_m3_C": {"r²SCAN": {"equal_mean_free_paths": {"field along a": 0.674, "field along c": -0.097, "mean": 0.417}, "equal_relaxation_times": {"field along a": -0.898, "field along c": 0.226, "mean": -0.523}}, "PBEsol": {"equal_mean_free_paths": {"field along a": 1.63, "field along c": 0.028, "mean": 1.1}, "equal_relaxation_times": {"field along a": -0.263, "field along c": 0.698, "mean": 0.057}}, "LAK": {"equal_mean_free_paths": {"field along a": -0.086, "field along c": -0.042, "mean": -0.071}, "equal_relaxation_times": {"field along a": -1.27, "field along c": -0.123, "mean": -0.887}}, "HSE06": {"equal_mean_free_paths": {"field along a": 0.67, "field along c": 0.082, "mean": 0.474}, "equal_relaxation_times": {"field along a": -0.728, "field along c": 0.782, "mean": -0.225}}, "r²SCAN with spin–orbit coupling": {"equal_mean_free_paths": {"field along a": 0.688, "field along c": 0.03, "mean": 0.468}, "equal_relaxation_times": {"field along a": -0.67, "field along c": 0.902, "mean": -0.146}}}, "its_mean_for_equal_paths": {"sign": "The methods disagree on its sign.", "range_across_methods_1e-10_m3_C": 1.17, "as_percent_of_their_mean_size": 230.0, "equal_times_give_the_opposite_sign_in": ["r²SCAN", "HSE06", "r²SCAN with spin–orbit coupling"]}, "from_that_mean": {"LAK": {"sign": "as of electrons", "Hall_density_1e22_per_cm3": 88.0, "Hall_density_per_atom": 16.2, "Hall_mobility_for_each_nm_of_path_cm2_V_s": 0.0594}}, "by_band_in_r²SCAN_for_equal_paths": {"about": "The bands near the Fermi level, upwards in energy, but for those with next to no part. Two that a screw axis sticks together on a face of the zone count as one.", "bands": [{"percent_of_the_conductivity": 16.5, "part_of_the_mean_Hall_coefficient_1e-10_m3_C": 0.806}, {"percent_of_the_conductivity": 66.9, "part_of_the_mean_Hall_coefficient_1e-10_m3_C": 1.15}, {"percent_of_the_conductivity": 16.6, "part_of_the_mean_Hall_coefficient_1e-10_m3_C": -1.54}]}, "magnetoresistance": {"about": "The rise of the resistivity in a field, in % and to no finer than 0.001, for equal paths. It depends only on the field times the path. A mean is over fields and currents along x, y and z. These values have no lab check.", "transverse_mean": {"r²SCAN": {"100 T nm": 2.3, "1000 T nm": 52.0}, "PBEsol": {"100 T nm": 2.4, "1000 T nm": 54.0}, "LAK": {"100 T nm": 2.1, "1000 T nm": 51.0}, "HSE06": {"100 T nm": 2.1, "1000 T nm": 50.0}, "r²SCAN with spin–orbit coupling": {"100 T nm": 2.1, "1000 T nm": 51.0}}, "longitudinal_mean": {"r²SCAN": {"100 T nm": 1.2, "1000 T nm": 31.0}, "PBEsol": {"100 T nm": 1.3, "1000 T nm": 33.0}, "LAK": {"100 T nm": 1.1, "1000 T nm": 30.0}, "HSE06": {"100 T nm": 1.1, "1000 T nm": 31.0}, "r²SCAN with spin–orbit coupling": {"100 T nm": 1.2, "1000 T nm": 32.0}}, "in_r²SCAN_at_100_T_nm": {"field along x": {"current along x": 0.95, "current along y": 1.5, "current along z": 2.5}, "field along y": {"current along x": 1.5, "current along y": 0.99, "current along z": 2.5}, "field along z": {"current along x": 2.8, "current along y": 2.8, "current along z": 1.6}}}, "Fermi_surface": {"r²SCAN": {"rho_lambda_1e-16_ohm_m2": {"along a": 11.1, "along c": 15.2, "mean": 12.2}, "mean_speed_1e5_m_s": 11.0, "ballistic_conductance_1e15_S_m2": {"(0001)": 0.482, "(10-10)": 0.653, "(11-20)": 0.647, "(10-11)": 0.629}}, "PBEsol": {"rho_lambda_1e-16_ohm_m2": {"along a": 11.2, "along c": 15.8, "mean": 12.4}, "mean_speed_1e5_m_s": 10.0, "ballistic_conductance_1e15_S_m2": {"(0001)": 0.47, "(10-10)": 0.644, "(11-20)": 0.639, "(10-11)": 0.619}}, "LAK": {"rho_lambda_1e-16_ohm_m2": {"along a": 10.9, "along c": 14.7, "mean": 12.0}, "mean_speed_1e5_m_s": 11.6, "ballistic_conductance_1e15_S_m2": {"(0001)": 0.496, "(10-10)": 0.662, "(11-20)": 0.656, "(10-11)": 0.64}}, "HSE06": {"rho_lambda_1e-16_ohm_m2": {"along a": 11.3, "along c": 15.5, "mean": 12.4}, "mean_speed_1e5_m_s": 12.3, "ballistic_conductance_1e15_S_m2": {"(0001)": 0.471, "(10-10)": 0.64, "(11-20)": 0.635, "(10-11)": 0.617}}, "r²SCAN with spin–orbit coupling": {"rho_lambda_1e-16_ohm_m2": {"along a": 11.5, "along c": 16.0, "mean": 12.7}, "mean_speed_1e5_m_s": 10.2, "ballistic_conductance_1e15_S_m2": {"(0001)": 0.461, "(10-10)": 0.626, "(11-20)": 0.621, "(10-11)": 0.601}}}, "at_0_K": {"Hall_coefficient_1e-10_m3_C": {"r²SCAN": {"equal_mean_free_paths": {"field along a": 0.387, "field along c": -0.257, "mean": 0.172}, "equal_relaxation_times": {"field along a": -0.978, "field along c": 0.163, "mean": -0.598}}}, "largest_change_of_a_component_with_finer_meshes_and_sheets_in_r²SCAN": {"equal_mean_free_paths": {"1e-10_m3_C": 0.002, "percent_of_the_largest_component": 0.6}, "equal_relaxation_times": {"1e-10_m3_C": 0.002, "percent_of_the_largest_component": 0.2}}}, "copper_calculated_likewise": {"Hall_coefficient_at_295_K_1e-10_m3_C": {"with_the_phonons'_scattering": {"r²SCAN": -0.399, "PBEsol": -0.389, "RPBE": -0.477}, "equal_mean_free_paths": {"r²SCAN": -0.357, "PBEsol": -0.358, "LAK": -0.35, "HSE06": -0.375}, "equal_relaxation_times": {"r²SCAN": -0.452, "PBEsol": -0.453, "LAK": -0.444, "HSE06": -0.472}}, "transverse_magnetoresistance_at_100_T_nm_percent": {"r²SCAN": 0.027, "PBEsol": 0.027, "LAK": 0.027, "HSE06": 0.028}}, "structure_in_r²SCAN": {"conventional_cell": {"lengths_A": [5.135, 5.135, 14.4954], "angles_deg": [90.0, 90.0, 120.0]}, "primitive_vectors_A": [[2.5675, 1.4824, 4.8318], [-2.5675, 1.4824, 4.8318], [0.0, -2.9647, 4.8318]], "fractional_sites": [["Au", 0.1697, 0.1697, 0.1697], ["Au", 0.8303, 0.8303, 0.8303], ["Au", 0.6716, 0.3284, 0.0], ["Au", 0.0, 0.6716, 0.3284], ["Au", 0.3284, 0.0, 0.6716], ["Sn", 0.5, 0.5, 0.5]]}, "notes_on_the_results": {"doubts": ["The mean Hall coefficient's sign depends on the scattering: r²SCAN's for equal paths is the opposite of that for equal times and the phonons' own scattering in r²SCAN, and so may be wrong.", "In r²SCAN its bands' parts of the mean Hall coefficient for equal paths nearly cancel, so unequal scattering could change even its sign."]}, "run_times": ["r²SCAN relaxation of the crystal, with a search for lower electronic states, in our DFT code (6 atoms): 100 s on 32 vCPUs (AMD EPYC).", "r²SCAN Fermi sheets at 295 K, with their orbits in a magnetic field, in our DFT code (6 atoms): 186 s on 16 vCPUs (Intel Xeon).", "r²SCAN Fermi sheets at 0 K, with their orbits in a magnetic field, in our DFT code, 2 runs (6 atoms): 42 to 80 s each on 16 vCPUs (Intel Xeon).", "PBEsol Fermi sheets at 295 K, with their orbits in a magnetic field, in our DFT code (6 atoms): 426 s on 16 vCPUs (Intel Xeon).", "LAK Fermi sheets at 295 K, with their orbits in a magnetic field, in our DFT code (6 atoms): 135 s on 16 vCPUs (AMD EPYC).", "HSE06 Fermi sheets at 295 K, with their orbits in a magnetic field, in our DFT code (6 atoms): 335 s on 16 vCPUs (Intel Xeon).", "r²SCAN with spin–orbit coupling Fermi sheets at 295 K, with their orbits in a magnetic field, in our DFT code, in which at least one calculation stopped for want of memory: 421 s on 16 vCPUs (Intel Xeon).", "r²SCAN with spin–orbit coupling Fermi sheets at 295 K, with their orbits in a magnetic field, in our DFT code (6 atoms): 131 s on 16 vCPUs (AMD EPYC 9755).", "r²SCAN phonons and their Hall coefficient, in our DFT code (6 atoms): 6,086 s on 32 vCPUs (Intel Xeon).", "r²SCAN with spin–orbit coupling Fermi sheets at 295 K, for the sum over their triangles, in our DFT code (6 atoms): 365 s on 16 vCPUs (Intel Xeon)."]}